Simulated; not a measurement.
{"formula": "Zr2PbC", "space_group": "P6_3/mmc", "property": "surface energy and work function", "of": {"face": "(0 0 0 1)", "terminations": ["Zr, with C at 1.22 Å beneath it as cut", "Pb, with Zr at 2.50 Å beneath it as cut"]}, "method": {"name": "r²SCAN on a slab", "program": "dft", "known_error": "In our r²SCAN tests, work functions were 0.2 eV too low on average and up to 0.7 (37 faces of 16 crystals), and five elements' mean surface energies within 21% of measurement; compounds' are untested."}, "notes": ["The surface stress is rough: in our test on one face of a metal, it went from 0.8 to 1.9 N/m with the mesh and the thickness.", "The cut breaks 29.8 Zr–Pb (3.18 Å) bonds per nm², for the two new faces together.", "The slab's two sides differ, so its energy and stress are their means, and any pair of numbers is in the order of the terminations.", "The slab is bare and stoichiometric. A learned potential (PET-OMat) chose its cut and starting positions, from which r²SCAN relaxed it, with its middle held. A reconstruction may have been missed, and no other thickness was tried.", "The values leave out spin–orbit coupling."], "structure": {"cell": {"a": 3.407, "c": 14.862}, "sites": [["Zr", "4f", "1/3", "2/3", 0.5821], ["Pb", "2c", "1/3", "2/3", 0.25], ["C", "2a", 0, 0, 0]], "relaxed_in": "r²SCAN", "starting_structure": "a calculated one from the Materials Project", "slab": {"atoms": 8, "thickness_A": 14.9, "surface_cell": {"a": 3.41, "b": 3.41, "gamma": 120.0}}}, "values": {"mean_surface_energy_J_per_m2": 1.55, "work_function_eV": [4.49, 4.87], "mean_tensile_surface_stress_averaged_over_directions_N_per_m": 2.3, "outer_atoms_move_out_from_slab_middle_A": [{"Zr": 0.01}, {"Pb": 0.22}]}, "ground_state": {"method": "r²SCAN", "program": "dft", "energy_above_hull_meV_per_atom": 0, "magnetic_order": "none"}, "run_times": {"this_property": ["The learned potential PET-OMat, first guess at the structure, which DFT may not use (8 atoms): 8 s on 4 vCPUs (Intel Xeon).", "The learned potential PET-OMat, screening and relaxations of candidate slabs, 3 runs (at most 112 atoms): from 42 s (1 face) to 2.6 min (14 faces) on 16 vCPUs, summing to 4.4 min.", "r²SCAN relaxation in a fixed cell, 2 runs (cell with vacuum): 20 s (8 atoms, 121 k-points, 4 steps) and 3.5 min (32 atoms, 33 k-points, 5 steps) on 4 vCPUs (Intel Xeon).", "r²SCAN single point, 5 runs: from 15 s (8 atoms, 1,280 k-points) to 1.8 min (32 atoms, 64 k-points, cell with vacuum) on 4 vCPUs, summing to 4.3 min.", "r²SCAN relaxation in a fixed cell (32 atoms, 33 k-points, cell with vacuum, 5 steps): 35 s on 16 vCPUs (AMD EPYC 9R45).", "r²SCAN single point (32 atoms, 64 k-points, cell with vacuum): 10 min on 4 vCPUs (Intel Xeon Platinum 8259CL).", "Together these used 2.6 vCPU-hours.", "These runs were for 3 cuts of its faces together."]}}